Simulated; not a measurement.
{"formula": "Sc4C5", "space_group": "Pbam", "property": "orbital make-up of the electronic states", "method": {"name": "r²SCAN, with Löwdin's projections of the states", "program": "our DFT code", "known_error": "In our tests on 61 crystals, our DFT code and VASP agreed within 0.05 eV on a centre and 1 point on a share nine times in ten, but another choice of orbitals often changes a share by 10 to 60% of itself, and typically moves a centre by 0.1 eV, or by 0.3 for an early metal's d and 0.7 for a metal's p."}, "notes": ["Our DFT code projects the states on free atoms' orbitals, made orthogonal by Löwdin's method, and our own script averages over energy, so counts and shares are approximate.", "A shell's centre is the mean energy of the middle 80% of its filled states, over all its element's atoms, and its marks are the means around their 10% and 90% points. Its count includes its share of the bonds, so a formally empty shell has one too.", "Energies are from the Fermi level, and states are counted down to −17 eV. A shell may have gaps between its marks, so its centre is a mean and needn't be a level. Weight in a distant band can pull a mark far out, and the centre too.", "Densities of states are of both spins, and are converged to about 5%, except beside narrow peaks and in dips. Those at the Fermi level are averaged over about 0.1 eV, so beside a steep edge they take in its tail.", "The rest of the states lies in shells that aren't named, such as most elements' outer s, or in no orbital, as between the atoms. Most metals' empty p shells aren't projected on, so their neighbours' counts and shares take in part of that weight.", "The d shell of Sc is wide enough to take in part of the neighbours' states, so its weight in the filled states and at the Fermi level can be too high."], "values": {"filled_shells": {"Sc 3d": {"electrons_per_atom": 1.8, "centre_eV": -2.75, "lower_mark_eV": -8.2, "upper_mark_eV": -0.3}, "C 2p": {"electrons_per_atom": 3.3, "centre_eV": -4.13, "lower_mark_eV": -8.7, "upper_mark_eV": -1.4}}, "states_at_the_fermi_level_per_eV_per_atom": 0.31, "mean_states_per_eV_per_atom_in_ranges_from_the_fermi_level": {"−1.5 to 0 eV": 0.31, "−0.3 to 0 eV": 0.34, "0 to 0.3 eV": 0.28, "0 to 1.5 eV": 0.31}, "shares_at_the_fermi_level_percent": {"Sc 3d": 60, "C 2p": 35, "the rest": 5}, "states_at_the_fermi_level_per_eV_per_atom_of_its_element": {"Sc 3d": 0.41, "C 2p": 0.2}}, "structure": {"cell": {"a": 6.122, "b": 11.16, "c": 3.383}, "sites": [["Sc", "4g", 0.1048, 0.1937, 0], ["Sc", "4h", 0.2402, 0.9569, 0.5], ["C", "2a", 0, 0, 0], ["C", "4h", 0.096, 0.6502, 0.5], ["C", "4h", 0.1417, 0.7664, 0.5]], "relaxed_in": "r²SCAN", "starting_structure": "a calculated one from the Open Quantum Materials Database"}, "ground_state": {"method": "r²SCAN", "program": "our DFT code", "energy_above_hull_meV_per_atom": 19, "magnetic_order": "none"}, "notes_on_the_results": {"notes": ["Within 1.5 eV of the Fermi level the density of states, per eV and atom and averaged over about 0.1 eV, is highest (0.57) at −0.45 eV. It stays above half of that from −0.68 to +0.13 eV. Within 1.5 eV of the Fermi level it is lowest (0.19) at −1.10 eV."]}, "run_times": {"this_property": ["Our DFT code, r²SCAN single point with density of states (18 atoms, 264 k-points, 1,254-point k-mesh for the density of states): 34 s on 16 vCPUs (AMD EPYC)."]}}